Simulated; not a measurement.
{"formula": "CaZn3Ge2", "space_group": "C2/m", "property": "relaxed structure and formation energy", "method": {"name": "r²SCAN", "program": "dft", "known_error": "On alloys and other crystals with few anions or none in our tests, it missed measured formation enthalpies by 0.05 eV per atom and volumes by 1.5% on average. Its competing phases and elements may have used any of our builds. Put on one zero, their energies agreed within 0.13 meV per atom in nine of ten, but about one magnetic run in fifty ended in another state."}, "notes": ["A learned potential took the relaxation's first steps, and DFT finished it. No distortion of lower symmetry was looked for, except any that an order of spins or orbitals brings, so the crystal may be unstable against one.", "The hull is built from a list of measured and predicted phases of these elements, in the same method. Most of those were relaxed by a learned potential and then loosely by DFT, which in a few left the potential's cell as it was.", "The states at the Fermi level are averaged over about 0.1 eV.", "A label such as Zn1 counts that element's sites, in the structure's order.", "The formation energy is relative to fcc Ca, hcp Zn and diamond Ge.", "Our list of phases has no other structure of this formula, so none was compared."], "values": {"formation_energy_eV_per_atom": -0.26, "energy_above_hull_meV_per_atom": 82, "cohesive_energy_eV_per_atom": 2.64, "band_gap_eV": 0.0, "states_at_fermi_level_per_eV_per_atom": 0.19, "unenhanced_sommerfeld_coefficient_mJ_per_K2_per_mol_of_atoms": 0.45, "density_g_per_cm3": 5.66, "volume_Å3_per_atom": 18.64, "magnetic_order": "none", "dimensions_of_bonding": 3, "is_polar": false, "nearest_neighbours_Å": {"Zn–Ge": 2.48, "Ca–Ge": 3.09}, "neighbours": {"Ca": "7 Ge at 3.09 to 3.29 Å and 6 Zn at 3.32 to 3.52 Å", "Zn1": "3 Ge (2 at 2.55 and 1 at 2.63 Å), 7 Zn at 2.56 to 2.98 Å and 2 Ca at 3.51 and 3.52 Å", "Zn2": "4 Ge (1 at 2.51, 1 at 2.60 and 2 at 2.76 Å), 5 Zn (1 at 2.63, 2 at 2.84 and 2 at 2.89 Å) and 2 Ca at 3.40 Å", "Zn3": "3 Ge (1 at 2.48 and 2 at 2.61 Å), 6 Zn at 2.63 to 3.20 Å and 2 Ca at 3.32 Å", "Ge1": "6 Zn at 2.51 to 2.76 Å and 3 Ca (2 at 3.09 and 1 at 3.19 Å)", "Ge2": "4 Zn (1 at 2.48, 2 at 2.55 and 1 at 2.60 Å), 1 Ge at 2.52 Å and 4 Ca (2 at 3.14 and 2 at 3.29 Å)"}, "lowest_mixture_of_other_formulas": [{"formula": "Ca2Zn6Ge3", "space_group": "P-62m", "share_of_atoms": 0.917, "formation_energy_eV_per_atom": -0.373, "structure_is_from": "OQMD"}, {"formula": "Ge", "share_of_atoms": 0.083}], "energy_above_that_mixture_meV_per_atom": 82}, "structure": {"cell": {"a": 16.056, "b": 4.072, "c": 7.543, "beta": 114.91}, "sites": [["Ca", "4i", 0.1427, 0, 0.0565], ["Zn", "4i", 0.0474, 0, 0.3997], ["Zn", "4i", 0.3177, 0, 0.5554], ["Zn", "4i", 0.4005, 0, 0.3204], ["Ge", "4i", 0.2063, 0, 0.7086], ["Ge", "4i", 0.4857, 0, 0.8221]], "relaxed_in": "r²SCAN", "before_relaxation": {"source": "a calculated one from the Alexandria database", "space_group": "C2/m", "cell": {"a": 16.266, "b": 4.117, "c": 7.672, "beta": 115.94}, "sites": [["Ca", "4i", 0.1422, 0, 0.0544], ["Zn", "4i", 0.0478, 0, 0.401], ["Zn", "4i", 0.3147, 0, 0.5513], ["Zn", "4i", 0.4008, 0, 0.3206], ["Ge", "4i", 0.2079, 0, 0.7162], ["Ge", "4i", 0.4852, 0, 0.8223]]}}, "notes_on_the_results": {"notes": ["No lower state came from starting with parallel spins.", "Its electrons could fill whole bands, but these overlap the next by at least 1.04 eV."]}, "run_times": {"relaxation_and_ground_state": ["The learned potential PET-MAD, first guess at the structure, which DFT may not use (12 atoms): 12 s on 4 vCPUs (AMD EPYC).", "r²SCAN single point, 2 runs (12 atoms): 15 s (48 k-points, spin-polarised) and 16 s (160 k-points, light settings) on 4 vCPUs (AMD EPYC).", "r²SCAN single point, 3 runs (12 atoms): from 9 s to 11 s (both of those: 160 k-points, spin-polarised, light settings) on 16 vCPUs (AMD EPYC), summing to 30 s.", "r²SCAN relaxation, 2 runs (12 atoms): 15 s (200 k-points, 8 steps) and 29 s (432 k-points, 6 steps) on 16 vCPUs (AMD EPYC).", "r²SCAN single point with band energies (12 atoms, 192 k-points, bands at 282 k-points): 12 s on 16 vCPUs (AMD EPYC).", "Together these used 26 vCPU-minutes."]}}